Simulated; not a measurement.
{"formula": "Y6Si2SeS3", "space_group": "C2/m", "property": "optical response and colour of a metal", "method": {"name": "r²SCAN", "program": "dft", "known_error": "In our tests on 21 metals, its reflectance near 633 nm missed the measured one by 4 percentage points in the median, but by 19 to 28 in copper, TiN and AuAl₂, and in an earlier test by 38 in VN."}, "notes": ["The spectrum is that of independent particles, without local fields or spin–orbit coupling. The free electrons' damping isn't calculated, but taken as 0.1 eV. The transitions between bands are smeared by 0.1 eV, and their lifetimes, which would smooth peaks and dips, are left out.", "A reflectance is a flat surface's at normal incidence, and the colour is that of its mirror reflection in daylight. They and ε are means over polarisations. The film is free-standing and has that mean ε, and the sunlight is AM1.5G. The sphere is far smaller than the wavelength, and a value for a range is a mean over photon energy.", "The lowest plasmon is taken as the first energy at which ε₁ rises through zero with an ε₂ under 2, or under 5 if that zero is sharp. The strongest peak of energy loss can lie far higher. Over 8 eV ε₁ often grazes zero, so the plasmon can be many eV wide, and another zero could have counted. Its energy hasn't been tested against measurement."], "structure": {"cell": {"a": 17.52, "b": 4.025, "c": 8.07, "beta": 102.86}, "sites": [["Y", "4i", 0.1674, 0, 0.582], ["Y", "4i", 0.1699, 0, 0.0929], ["Y", "4i", 0.496, 0, 0.738], ["Si", "4i", 0.3337, 0, 0.667], ["Se", "2a", 0, 0, 0], ["S", "2c", 0, 0, 0.5], ["S", "4i", 0.3362, 0, 0.1637]], "relaxed_in": "r²SCAN", "starting_structure": "a calculated one from the Alexandria database"}, "values": {"unscreened_plasma_energy_of_free_electrons_eV": 3.89, "least_unscreened_plasma_energy_over_polarisations_eV": 3.56, "polarisation_of_plasmon_and_onset": "in the direction in which the crystal conducts best", "lowest_plasmon_eV": 16.7, "interband_onset_eV": null, "reflectance_percent": {"450 nm": 31, "550 nm": 31, "633 nm": 34, "650 nm": 35}, "permittivity_at_633_nm": {"ε1": 3.1, "ε2": 8.5}, "interband_ε2": {"0.5 eV": 9.1, "0.75 eV": 8.5, "1 eV": 5.8, "1.25 eV": 6.2, "1.5 eV": 8.1, "2 eV": 8.1, "3 eV": 7.1, "5 eV": 6.1}, "colour_CIELAB": {"L*": 63, "a*": 3, "b*": 1, "C*": 3}, "sunlight_absorbed_by_an_opaque_piece_percent": 60, "daylight_through_a_10_nm_film_percent": 49, "width_of_hyperbolic_range_eV": 0.0, "absorption_of_a_small_sphere_in_water_um2_per_um3": {"400 to 700 nm": 18, "700 to 1350 nm": 13}, "mean_interband_ε2_from_800_to_2500_nm": 7.8}, "ground_state": {"method": "r²SCAN", "program": "dft", "energy_above_hull_meV_per_atom": 29, "magnetic_order": "none"}, "notes_on_the_results": {"notes": ["The free electrons' plasma energy is 3.89 eV (4.1 along b, 4.0 along a and 3.6 perpendicular to the ab plane). The plasmon is given for light polarised in the direction in which the crystal conducts best. That polarisation's ε₁ first rises through zero at 1.27 eV, but with an ε₂ of 8.3 that is too damped to count as a plasmon. The lowest zero that is sharp, or has little loss, is the plasmon at 16.70 eV.", "Up to 8 eV, the mean ε₂ of the transitions between bands has local peaks of 14 at 0.6 eV, 8.6 at 1.8 eV and 7.3 at 6.5 eV. For light polarised in the direction in which the crystal conducts best, the ε₂ of the transitions between bands is already over 1 at 0.3 eV, the lowest energy that is looked at, so no onset is given. A clear window, in which it stays under 1 just above the plasmon, is looked for only where the plasmon lies under 5 eV.", "At 633 nm, depending on the polarisation, the reflectance runs from 33 to 35%, a contrast of 2 points.", "Between 0.5 and 5 eV, a small sphere of it in water absorbs with its most prominent peak at 1.09 eV, where its cross-section for each volume is 17 μm² per μm³ and ε is −2.9 + 4.5i for the polarisation that absorbs most. By 5 eV that cross-section has risen further, to 38. The sphere's plasmon needs ε₁ near −3.5 and a small ε₂.", "From 6.66 eV to 7.48 eV, ε₁ is negative for one polarisation and positive for another, and that is the widest of several such stretches. But to count as hyperbolic it has to be larger in size than ε₂ in both, and no such range is 0.05 eV wide. Within that stretch it comes nearest at 7.22 eV, where ε is −0.42 + 6.4i at 44° from c and 0.41 + 6.5i at 32° from a."]}, "run_times": {"this_property": ["r²SCAN single point with independent-particle optics (12 atoms, 240 k-points, 120-point k-mesh for the optics, 163 bands, k·p interpolation between the k-points): 58 s on 16 vCPUs (AMD EPYC)."]}}